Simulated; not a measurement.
{"material": "amorphous SiO₂/largely crystalline HfO₂ with an oxide layer of 50% Ra and 50% Zr", "family": "dipole layers between amorphous silica and largely crystalline hafnia", "design": {"dopant": "Zr", "codopant": "Ra", "share": 50}, "added_cations_1e14_per_cm2": {"Ra": 3.63, "Zr": 3.63}, "method": "Learned potentials made this structure. NEP89 quenched the two films, and PET-MAD relaxed them, and then, with every mass set to 25 u, melted the middle of the stack at 5000 K, held it at 3200 K for 4.5 ps, cooled it to 1400 K in 9 ps and then to 100 K, and relaxed it. r²SCAN at 500 eV (PAW, Γ point, dipole correction) then relaxed it for up to 12 steps, towards 0.12 eV/Å. Atoms tagged 0 stayed where the potentials put them, and those tagged 2 moved as one body. The undoped stacks' and crystalline oxides' values were calculated beforehand in the DFT code, with the same PAW files. A threshold shift is the vacuum step of a blank, which is the same stack with a layer of HfO₂, less this stack's.", "check_against_measurements": "This method missed its check: for six elements, differences between mean shifts were 0.32 V off, where 0.25 was allowed and predicting no change gives 0.44. That supports a large change's direction, and not its size. The other quantities are unchecked. No measured shift was compared for Ra. No measured shift was compared for Zr.", "limits": "There is no silicon channel, gate metal or fixed charge, and the layer was put at the interface by hand. The potentials have no explicit long-range electrostatics. PET-MAD's energies favour large dipoles more than r²SCAN's do, so it probably exaggerates differences between layers. The slab's free faces can set its gap. The melt's height is fixed by an assumed volume for each oxide, which the added thickness mostly repeats.", "note": "This is one small glass. Its step scatters from glass to glass by 0.6 to 1.2 V, depending on the layer, so only the mean of many is a prediction. A state's shares are as the DFT code divides it among the atoms, and another division would give other shares.", "zero_of_the_shifts": "The blank only adds HfO₂ to HfO₂, which should shift nothing, yet its vacuum step lies 0.26 ± 0.05 V from that of the stack with no layer, for an unknown cause. So the zero of these shifts is unsure by about that much, and those from the blank were mostly more negative than the measured ones.", "threshold_shift_of_all_cells_V": {"mean": -0.737, "standard_error": 0.071, "cells": 128, "mean_from_the_stack_with_no_layer": -0.472}, "r2SCAN": {"vacuum_step_hafnia_less_silica_eV": -0.607, "slab_gap_eV": 4.148, "highest_filled_state_shares": {"O": 0.95, "Si": 0.0, "Hf": 0.05, "Zr": 0.0, "Ra": 0.0}, "lowest_empty_state_shares": {"O": 0.52, "Si": 0.03, "Hf": 0.14, "Zr": 0.09, "Ra": 0.22}, "threshold_shift_V": -1.223, "largest_force_left_eV_per_angstrom": 0.104, "dopants": {"Ra": {"effective_coordination_number": 7.51, "oxygen_bond_angstrom": 2.927, "share_of_its_oxygens_on_Si": 0.19, "share_of_its_oxygens_on_Hf": 0.81}, "Zr": {"effective_coordination_number": 4.41, "oxygen_bond_angstrom": 2.028, "share_of_its_oxygens_on_Si": 0.65, "share_of_its_oxygens_on_Hf": 0.29}}, "Si_O_Si_bridges": 42, "oxygens_on_one_Si": 12, "O_O_bonds": 0}, "structure_from_the_learned_potentials": {"cell_angstrom": [10.5, 10.5, 30.0], "elements": "O O Si O O Si O O O O Si Si O Si O O Si Si Si O Si O O O Si Si O O O O Si Si O O O O Si O O O O O Si O Si Si O Si O O O O Si O O O O O O O O Si O Si Si Si O O Si O O O O O Hf O O O O O O Hf Hf Hf Hf O Hf Hf O O O O O O O Hf O Hf O O O O O O Hf O Hf Hf O O Hf O Hf O O O O O Hf Hf Hf O O Hf O O O Hf O O O Hf Hf O O Hf O O O O Hf Hf O O O O O O Zr O Zr O Ra O Zr O O O O Zr Ra Ra O Ra", "tags": "10011100110111100111001010010100011010000001010000110001011001111111010121122121211112211111222221211221122211222122111111112222111221221211222211111111111111111111", "positions_angstrom": [[0.504, 5.8, 13.79], [4.109, 6.675, 7.595], [1.584, 4.051, 8.118], [8.911, 10.0, 12.302], [6.667, 4.365, 11.262], [1.163, 7.224, 13.567], [2.352, 7.379, 5.842], [8.678, 5.124, 7.735], [3.409, 2.194, 10.069], [4.145, 4.399, 10.969], [1.629, 8.667, 6.562], [0.943, 9.482, 15.681], [7.096, 6.832, 13.721], [1.715, 8.939, 9.709], [6.412, 10.294, 12.418], [1.655, 8.47, 8.188], [7.398, 9.168, 8.651], [3.7, 7.606, 11.735], [7.662, 0.186, 11.468], [2.298, 3.125, 12.243], [3.836, 0.393, 6.42], [2.869, 3.189, 7.65], [2.56, 3.046, 19.584], [0.127, 3.354, 7.954], [6.398, 5.714, 14.691], [7.943, 5.652, 6.371], [7.91, 9.407, 5.551], [0.292, 8.935, 10.52], [6.96, 10.434, 7.731], [2.823, 8.009, 10.44], [5.672, 6.67, 8.015], [6.789, 10.482, 6.11], [5.194, 10.15, 5.87], [2.156, 10.479, 9.75], [0.924, 0.242, 12.405], [5.534, 3.272, 6.776], [10.458, 9.561, 11.979], [0.074, 8.82, 6.074], [6.182, 8.06, 8.71], [6.534, 6.389, 6.683], [7.602, 4.289, 5.499], [2.514, 9.981, 6.168], [3.943, 3.288, 6.42], [4.678, 0.021, 10.523], [9.007, 8.393, 6.277], [4.816, 10.38, 12.136], [3.984, 0.674, 8.025], [2.973, 6.073, 6.589], [8.116, 2.613, 7.402], [3.692, 1.853, 5.666], [8.782, 3.546, 9.83], [1.784, 4.23, 9.749], [9.042, 3.619, 8.25], [3.614, 4.779, 5.766], [7.008, 1.477, 5.466], [2.571, 6.988, 12.778], [8.846, 6.849, 5.724], [8.932, 3.939, 12.475], [1.514, 8.069, 14.952], [8.65, 8.45, 7.875], [5.913, 5.393, 8.983], [3.57, 0.715, 9.558], [7.702, 1.801, 11.372], [8.04, 3.433, 11.256], [2.817, 3.502, 10.76], [5.466, 5.243, 10.589], [10.465, 8.21, 12.97], [4.982, 6.695, 11.262], [7.038, 2.917, 6.236], [7.694, 9.832, 10.093], [1.665, 5.462, 7.34], [4.171, 1.091, 13.0], [0.581, 5.947, 24.528], [8.295, 1.919, 16.586], [4.596, 3.949, 19.734], [8.221, 7.688, 22.519], [5.501, 0.693, 22.714], [4.008, 5.834, 20.732], [8.265, 2.437, 24.474], [5.54, 2.598, 18.342], [0.576, 2.447, 24.533], [8.156, 10.464, 16.814], [4.086, 7.854, 20.11], [9.304, 5.895, 17.47], [6.079, 6.343, 18.183], [0.574, 9.45, 24.534], [6.973, 4.188, 24.101], [7.978, 7.846, 20.375], [9.687, 9.143, 20.748], [4.442, 9.706, 20.845], [0.12, 7.109, 18.357], [6.453, 0.073, 17.787], [8.221, 4.186, 22.516], [8.265, 9.434, 24.48], [5.5, 4.193, 22.711], [1.723, 7.698, 24.105], [0.25, 0.695, 22.717], [5.806, 0.731, 19.615], [2.971, 7.704, 22.518], [4.459, 5.003, 18.044], [7.496, 1.967, 19.855], [8.221, 0.685, 22.521], [5.5, 7.696, 22.713], [4.657, 2.17, 20.845], [6.724, 3.103, 16.822], [0.248, 7.698, 22.718], [4.385, 2.444, 23.0], [6.972, 7.689, 24.104], [9.822, 9.636, 15.545], [9.668, 2.485, 20.923], [1.721, 0.698, 24.108], [8.27, 5.932, 24.474], [9.636, 2.442, 23.002], [9.654, 4.326, 18.867], [5.824, 2.441, 24.528], [3.016, 9.449, 24.478], [7.432, 4.85, 17.519], [0.996, 0.438, 19.81], [8.302, 4.029, 20.328], [0.604, 8.996, 19.037], [2.794, 1.138, 20.285], [6.109, 7.338, 20.081], [4.472, 7.736, 18.131], [8.952, 0.627, 20.341], [2.972, 4.196, 22.515], [3.022, 5.948, 24.469], [3.019, 2.451, 24.477], [9.638, 5.942, 23.002], [7.958, 7.302, 18.376], [7.501, 4.493, 14.952], [6.466, 4.724, 19.913], [9.634, 9.445, 23.006], [6.97, 0.688, 24.105], [7.269, 9.869, 20.288], [5.828, 5.942, 24.525], [4.388, 5.945, 22.996], [9.064, 5.987, 20.868], [0.25, 4.193, 22.717], [3.835, 0.539, 18.757], [2.12, 8.101, 19.845], [1.726, 4.196, 24.103], [4.384, 9.445, 23.004], [5.823, 9.441, 24.532], [2.971, 0.702, 22.522], [5.573, 2.378, 15.338], [5.84, 6.443, 16.054], [2.838, 2.9, 14.889], [1.437, 9.393, 17.213], [1.512, 1.778, 13.623], [10.478, 2.656, 14.387], [9.559, 4.462, 14.354], [9.052, 6.859, 15.615], [0.544, 2.371, 17.47], [5.055, 4.956, 14.074], [8.412, 8.197, 14.406], [1.722, 0.266, 15.07], [7.212, 9.361, 15.393], [10.382, 4.639, 16.268], [9.386, 10.405, 18.399], [4.46, 3.003, 13.883], [4.371, 10.033, 16.332], [3.016, 5.866, 16.187], [4.198, 8.929, 12.553], [1.313, 5.41, 20.343]]}, "structure_after_r2SCAN": {"cell_angstrom": [10.5, 10.5, 30.0], "elements": "O O Si O O Si O O O O Si Si O Si O O Si Si Si O Si O O O Si Si O O O O Si Si O O O O Si O O O O O Si O Si Si O Si O O O O Si O O O O O O O O Si O Si Si Si O O Si O O O O O Hf O O O O O O Hf Hf Hf Hf O Hf Hf O O O O O O O Hf O Hf O O O O O O Hf O Hf Hf O O Hf O Hf O O O O O Hf Hf Hf O O Hf O O O Hf O O O Hf Hf O O Hf O O O O Hf Hf O O O O O O Zr O Zr O Ra O Zr O O O O Zr Ra Ra O Ra", "tags": "10011100110111100111001010010100011010000001010000110001011001111111010121122121211112211111222221211221122211222122111111112222111221221211222211111111111111111111", "positions_angstrom": [[0.791, 5.518, 13.645], [4.109, 6.675, 7.595], [1.584, 4.051, 8.118], [9.115, 9.868, 12.229], [6.698, 4.19, 11.227], [1.42, 6.95, 13.446], [2.352, 7.379, 5.842], [8.678, 5.124, 7.735], [3.543, 2.19, 10.045], [4.138, 4.438, 10.917], [1.629, 8.667, 6.562], [1.377, 9.098, 15.624], [7.478, 6.397, 13.621], [1.87, 8.871, 9.711], [6.56, 10.209, 12.396], [1.655, 8.47, 8.188], [7.398, 9.168, 8.651], [3.885, 7.514, 11.612], [7.841, 0.088, 11.484], [2.315, 2.97, 12.179], [3.836, 0.393, 6.42], [2.869, 3.189, 7.65], [3.212, 2.464, 19.387], [0.127, 3.354, 7.954], [6.764, 5.33, 14.638], [7.943, 5.652, 6.371], [7.91, 9.407, 5.551], [0.481, 8.73, 10.542], [6.96, 10.434, 7.731], [3.087, 7.958, 10.275], [5.672, 6.67, 8.015], [6.789, 10.482, 6.11], [5.194, 10.15, 5.87], [2.269, 10.425, 9.814], [1.186, -0.072, 12.446], [5.534, 3.272, 6.776], [10.636, 9.338, 12.005], [0.074, 8.82, 6.074], [6.182, 8.06, 8.71], [6.534, 6.389, 6.683], [7.602, 4.289, 5.499], [2.514, 9.981, 6.168], [3.943, 3.288, 6.42], [4.829, -0.014, 10.464], [9.007, 8.393, 6.277], [4.973, 10.27, 12.069], [3.984, 0.674, 8.025], [2.973, 6.073, 6.589], [8.116, 2.613, 7.402], [3.692, 1.853, 5.666], [8.805, 3.509, 9.813], [1.802, 4.171, 9.743], [9.042, 3.619, 8.25], [3.614, 4.779, 5.766], [7.008, 1.477, 5.466], [2.74, 6.804, 12.524], [8.846, 6.849, 5.724], [9.072, 3.865, 12.428], [1.938, 7.742, 14.798], [8.65, 8.45, 7.875], [5.913, 5.393, 8.983], [3.664, 0.694, 9.58], [7.866, 1.702, 11.392], [8.131, 3.342, 11.267], [2.862, 3.458, 10.754], [5.541, 5.151, 10.586], [10.647, 7.952, 12.962], [5.206, 6.629, 11.258], [7.038, 2.917, 6.236], [7.782, 9.787, 10.076], [1.665, 5.462, 7.34], [4.269, 0.95, 12.924], [1.276, 5.296, 24.43], [8.567, 1.426, 16.555], [5.262, 3.284, 19.567], [8.916, 7.037, 22.421], [6.196, 0.042, 22.616], [4.644, 5.155, 20.541], [8.961, 1.786, 24.375], [6.163, 1.837, 18.324], [1.271, 1.796, 24.435], [8.613, 9.986, 16.787], [4.667, 7.189, 20.071], [9.922, 5.317, 17.437], [6.685, 5.822, 18.031], [1.269, 8.799, 24.436], [7.669, 3.537, 24.002], [8.578, 7.23, 20.307], [10.35, 8.499, 20.616], [5.174, 9.013, 20.786], [0.86, 6.504, 18.173], [6.991, -0.747, 17.851], [8.917, 3.535, 22.417], [8.961, 8.782, 24.381], [6.196, 3.542, 22.612], [2.418, 7.047, 24.007], [0.946, 0.044, 22.619], [6.43, 0.029, 19.636], [3.666, 7.053, 22.42], [5.35, 4.204, 17.72], [8.105, 1.301, 19.879], [8.916, 0.034, 22.423], [6.196, 7.045, 22.614], [5.25, 1.555, 20.771], [7.05, 2.706, 16.787], [0.944, 7.047, 22.62], [5.081, 1.793, 22.902], [7.667, 7.038, 24.006], [10.246, 9.087, 15.57], [10.345, 1.863, 20.827], [2.416, 0.047, 24.01], [8.966, 5.281, 24.376], [10.332, 1.791, 22.904], [10.256, 3.726, 18.746], [6.52, 1.79, 24.43], [3.712, 8.798, 24.38], [8.04, 4.358, 17.404], [1.584, -0.132, 19.688], [8.953, 3.391, 20.252], [1.23, 8.407, 18.934], [3.371, 0.591, 20.176], [6.708, 6.734, 19.932], [4.89, 6.985, 18.086], [9.62, 0.014, 20.242], [3.667, 3.545, 22.416], [3.717, 5.297, 24.371], [3.714, 1.8, 24.378], [10.334, 5.291, 22.904], [8.621, 6.752, 18.316], [7.77, 4.039, 14.874], [7.118, 4.032, 19.849], [10.33, 8.794, 22.907], [7.665, 0.037, 24.007], [7.939, 9.207, 20.285], [6.523, 5.291, 24.426], [5.084, 5.294, 22.898], [9.725, 5.337, 20.78], [0.946, 3.542, 22.618], [4.424, -0.144, 18.76], [2.712, 7.568, 19.821], [2.421, 3.544, 24.005], [5.079, 8.794, 22.905], [6.519, 8.79, 24.433], [3.667, 0.051, 22.423], [5.833, 1.909, 15.364], [6.378, 6.156, 15.992], [3.078, 2.684, 14.883], [2.004, 8.909, 17.102], [1.794, 1.519, 13.573], [10.688, 2.324, 14.223], [9.868, 4.184, 14.313], [9.424, 6.23, 15.538], [1.081, 1.803, 17.303], [5.336, 4.654, 14.134], [8.808, 7.675, 14.418], [1.991, -0.004, 15.079], [7.648, 8.934, 15.316], [10.955, 4.193, 16.119], [9.955, 9.9, 18.284], [4.773, 2.692, 13.994], [4.906, 9.376, 16.34], [3.327, 5.443, 16.243], [4.351, 8.822, 12.463], [1.935, 4.773, 20.247]]}, "run_times": ["melt and quench of 2 cells with the learned potential PET-MAD, 64 runs (164 atoms): 1,951 to 5,797 s each on 4 vCPUs (AMD EPYC, Intel Xeon).", "r²SCAN relaxation, 128 runs (164 atoms): 260 to 1,866 s each on 16 vCPUs (AMD EPYC, Intel Xeon).", "HSE06 single point, 4 runs (164 atoms): 632 to 1,075 s each on 16 vCPUs (AMD EPYC, Intel Xeon)."]}